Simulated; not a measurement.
{"formula": "MgIrSb", "space_group": "Pnma", "property": "plasma frequency and Fermi velocity", "method": {"name": "r²SCAN", "program": "The DFT code and BoltzTraP2 26.3.1", "known_error": "In our tests on 28 metals, its plasma frequencies missed the measured ones by 13% in the median and were mostly too high, most of all in the magnets Fe and FeSn, at 1.7 and 2.6 times the measured."}, "notes": ["BoltzTraP2 interpolated the bands from 1071 irreducible k-points. The sums over the Fermi surface are at 300 K, without spin–orbit coupling. The plasma frequency is Drude's, unscreened. All electrons are taken to have one mean free path λ, which isn't calculated. Correlations that make electrons heavier are left out."], "caution": "The crystal's structure or ground state is in some doubt; see the notes after the results.", "values": {"plasma_frequency_eV": 4.44, "rms_fermi_velocity_1e5_m_per_s": 6.07, "resistivity_times_mean_free_path_1e-16_ohm_m2": 16.7, "lowest_plasma_frequency_eV": 4.28, "highest_plasma_frequency_eV": 4.6, "resistivity_times_mean_free_path_along_best_axis_1e-16_ohm_m2": 14.6, "resistivity_times_mean_free_path_along_worst_axis_1e-16_ohm_m2": 19.7}, "structure": {"cell": {"a": 6.778, "b": 4.078, "c": 8.297}, "sites": [["Mg", "4c", 0.0231, 0.25, 0.1691], ["Ir", "4c", 0.2864, 0.25, 0.8665], ["Sb", "4c", 0.1722, 0.25, 0.5656]], "relaxed_in": "r²SCAN", "starting_structure": "a calculated one from the Alexandria database"}, "ground_state": {"method": "r²SCAN", "program": "dft", "energy_above_hull_meV_per_atom": 89, "magnetic_order": "none"}, "notes_on_the_results": {"notes": ["The plasma frequency is 4.60 eV along b, 4.44 along c and 4.28 along a, with a root mean square of 4.44. On their own k-mesh, these sums have 0.39 states per eV and atom at the Fermi level.", "The resistivity times λ is 14.6 × 10⁻¹⁶ Ω m² along b, 16.7 along c and 19.7 along a, with a harmonic mean of 16.7.", "The remaining notes are on the crystal's structure and ground state.", "The crystal lies 89 meV per atom above another structure of this formula, one from our own calculations in space group Fm-3m."]}, "run_times": {"this_property": ["r²SCAN single point with band energies, 7 runs (12 atoms, 200 k-points): from 5 s (bands at 69 k-points) to 57 s (bands at 1,071 k-points) on 16 vCPUs, summing to 2.1 min.", "BoltzTraP2, band interpolation and Boltzmann transport, 4 runs (12 atoms, 6 bands): from 7 s (69 irreducible k-points) to 12 s (168 irreducible k-points) on 4 vCPUs (AMD EPYC), summing to 39 s.", "Together these used 37 vCPU-minutes."]}}